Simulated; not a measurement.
{"formula": "MgPtZn2", "space_group": "Pnma", "property": "relaxed structure and formation energy", "method": {"name": "r²SCAN", "program": "our DFT code", "known_error": "On alloys and other crystals with few anions or none in our tests, it missed measured formation enthalpies by 0.05 eV per atom and volumes by 1.5% on average. Its competing phases and elements may have used any of our builds. Put on one zero, their energies agreed within 0.13 meV per atom in nine of ten, but about one magnetic run in fifty ended in another state."}, "notes": ["A learned potential took the relaxation's first steps, and DFT finished it. No distortion of lower symmetry was looked for, except any that an order of spins or orbitals brings, so the crystal may be unstable against one.", "The values with spin–orbit coupling rest on a further run, with no atom moved. All the others leave it out. In our tests on six compounds, our DFT code and VASP differed by 0.01 eV per atom on average in the coupling's effect on the formation energy.", "The hull is built from a list of measured and predicted phases of these elements, in the same method. Most of those were relaxed by a learned potential and then loosely by DFT, which in a few left the potential's cell as it was.", "In our tests the cohesive energies of 22 transition metals missed by 0.4 eV per atom on average, and a compound carries its elements' errors in proportion.", "The states at the Fermi level are averaged over about 0.1 eV.", "The formation energy is relative to hcp Mg, fcc Pt and hcp Zn."], "structure": {"cell": {"a": 7.006, "b": 7.757, "c": 4.952}, "sites": [["Mg", "4c", 0.0235, 0.25, 0.1073], ["Pt", "4c", 0.3695, 0.25, 0.8927], ["Zn", "8d", 0.168, 0.0501, 0.6006]], "relaxed_in": "r²SCAN", "before_relaxation": {"source": "a calculated one from the Alexandria database", "space_group": "Pnma", "cell": {"a": 7.25, "b": 7.617, "c": 5.052}, "sites": [["Mg", "4c", 0.0252, 0.25, 0.1036], ["Pt", "4c", 0.3712, 0.25, 0.8951], ["Zn", "8d", 0.17, 0.0551, 0.5986]]}}, "values": {"formation_energy_eV_per_atom": -0.525, "energy_above_hull_meV_per_atom": 23, "cohesive_energy_eV_per_atom": 3.11, "band_gap_eV": 0.0, "states_at_fermi_level_per_eV_per_atom": 0.35, "unenhanced_sommerfeld_coefficient_mJ_per_K2_per_mol_of_atoms": 0.82, "density_g_per_cm3": 8.64, "volume_Å3_per_atom": 16.82, "magnetic_order": "none", "formation_energy_with_spin_orbit_eV_per_atom": -0.512, "band_gap_with_spin_orbit_eV": 0.0, "states_at_fermi_level_with_spin_orbit_per_eV_per_atom": 0.35, "dimensions_of_bonding": 3, "is_polar": false, "nearest_neighbours_Å": {"Pt–Zn": 2.55, "Mg–Pt": 2.65}, "neighbours": {"Mg": "3 Pt (1 at 2.65 and 2 at 2.70 Å) and 10 Zn at 3.05 to 3.18 Å", "Pt": "6 Zn (2 at 2.55, 2 at 2.56 and 2 at 2.60 Å) and 3 Mg (1 at 2.65 and 2 at 2.70 Å)", "Zn": "3 Pt (1 at 2.55, 1 at 2.56 and 1 at 2.60 Å), 4 Zn (1 at 2.67, 2 at 2.84 and 1 at 3.10 Å) and 5 Mg at 3.05 to 3.18 Å"}, "shortest_distances_of_other_pairs_Å": {"Mg–Mg": 3.78, "Pt–Pt": 3.78}, "lowest_mixture_of_other_formulas": [{"formula": "Mg2PtZn3", "space_group": "R-3m", "share_of_atoms": 0.375, "formation_energy_eV_per_atom": -0.485, "structure_is_from": "Alexandria"}, {"formula": "MgPtZn", "space_group": "Imma", "share_of_atoms": 0.375, "formation_energy_eV_per_atom": -0.683, "structure_is_by_analogy": true}, {"formula": "PtZn3", "space_group": "I4/mmm", "share_of_atoms": 0.25, "formation_energy_eV_per_atom": -0.441, "structure_is_from": "the Materials Project"}], "energy_above_that_mixture_meV_per_atom": 23}, "notes_on_the_results": {"notes": ["Another structure of this formula, one from OQMD in space group I4/mmm, lies 19 meV per atom below the crystal. That structure has a formation energy of −0.544 eV per atom and 14.7 Å³ per atom, and is listed with 4 atoms in its primitive cell. On its own mesh of k-points, that structure's gap is zero in r²SCAN.", "No lower state came from starting with parallel spins."]}, "run_times": {"relaxation_and_ground_state": ["The learned potential PET-MAD, first guess at the structure, which DFT may not use (16 atoms): 12 s on 4 vCPUs (AMD EPYC).", "Our DFT code, r²SCAN single point, 2 runs (16 atoms): 21 s (128 k-points, light settings) and 53 s (54 k-points, spin-polarised) on 4 vCPUs (Intel Xeon).", "Our DFT code, r²SCAN single point, 3 runs (16 atoms): from 15 s to 19 s (both of those: 128 k-points, spin-polarised, light settings) on 16 vCPUs (Intel Xeon), summing to 50 s.", "Our DFT code, r²SCAN relaxation, 2 runs (16 atoms): 21 s (144 k-points, 7 steps) and 28 s (350 k-points, 6 steps) on 16 vCPUs (Intel Xeon).", "Our DFT code, r²SCAN single point with band energies (16 atoms, 200 k-points, bands at 170 k-points): 25 s on 16 vCPUs (Intel Xeon).", "Our DFT code, r²SCAN single point with density of states (16 atoms, 64 k-points, 512-point k-mesh for the density of states): 22 s on 16 vCPUs (Intel Xeon).", "Our DFT code, r²SCAN+SOC single point with density of states (16 atoms, 64 k-points, 512-point k-mesh for the density of states): 92 s on 16 vCPUs (Intel Xeon).", "Together these used 69 vCPU-minutes."]}}